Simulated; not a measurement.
{"formula": "TaON", "space_group": "C2/m", "property": "orbital make-up of the electronic states", "method": {"name": "r²SCAN, with Löwdin's projections of the states", "program": "our DFT code", "known_error": "In our tests on 61 crystals, our DFT code and VASP agreed within 0.05 eV on a centre and 1 point on a share nine times in ten, but another choice of orbitals often changes a share by 10 to 60% of itself, and typically moves a centre by 0.1 eV, or by 0.3 for an early metal's d and 0.7 for a metal's p."}, "notes": ["Our DFT code projects the states on free atoms' orbitals, made orthogonal by Löwdin's method, and our own script averages over energy, so counts and shares are approximate.", "A shell's centre is the mean energy of the middle 80% of its filled states, over all its element's atoms, and its marks are the means around their 10% and 90% points. Its count includes its share of the bonds, so a formally empty shell has one too.", "What a shell has below the lowest energy that is counted, as in the 2s bands of N, O and F, is left out, so its count can be short.", "Energies are from the valence-band top, and states are counted down to −12 eV. A shell may have gaps between its marks, so its centre is a mean and needn't be a level. Weight in a distant band can pull a mark far out, and the centre too.", "The shares of the highest filled and the lowest empty state are means over any states that are degenerate with them. Those within 0.3 eV can differ, since a flatter band nearby can outweigh that state.", "The rest of the states lies in shells that aren't named, such as most elements' outer s, or in no orbital, as between the atoms. Most metals' empty p shells aren't projected on, so their neighbours' counts and shares take in part of that weight.", "These states are calculated without spin–orbit coupling, which would split Ta 5d.", "The remaining notes are on the crystal's structure and ground state.", "A real form can lie above another if it is made at high pressure or temperature. DFT can also misrank two forms, as r²SCAN puts rutile above anatase, and hcp Co above bcc.", "The gap in r²SCAN is typically 20 to 30% too narrow, by our tests."], "values": {"filled_shells": {"Ta 5d": {"electrons_per_atom": 2.4, "centre_eV": -3.83, "lower_mark_eV": -5.5, "upper_mark_eV": -1.5}, "O 2p": {"electrons_per_atom": 4.9, "centre_eV": -3.37, "lower_mark_eV": -5.5, "upper_mark_eV": -1.2}, "N 2p": {"electrons_per_atom": 4.2, "centre_eV": -2.32, "lower_mark_eV": -4.9, "upper_mark_eV": -0.4}}, "shares_within_0.3_eV_of_the_valence_band_top_percent": {"N 2p": 82, "O 2p": 10, "Ta 5d": 4, "the rest": 4}, "shares_within_0.3_eV_of_the_conduction_band_bottom_percent": {"Ta 5d": 87, "N 2p": 7, "O 2p": 4, "the rest": 2}, "shares_of_the_highest_filled_state_percent": {"N 2p": 85, "O 2p": 11, "Ta 5d": 1, "the rest": 3}, "shares_of_the_lowest_empty_state_percent": {"Ta 5d": 88, "N 2p": 6, "O 2p": 5, "the rest": 1}}, "structure": {"cell": {"a": 13.062, "b": 3.857, "c": 6.722, "beta": 107.68}, "sites": [["Ta", "4i", 0.1023, 0, 0.2078], ["Ta", "4i", 0.1885, 0, 0.8049], ["O", "4i", 0.1403, 0, 0.5065], ["O", "4i", 0.3649, 0, 0.7893], ["N", "4i", 0.0543, 0, 0.863], ["N", "4i", 0.2586, 0, 0.1476]], "relaxed_in": "r²SCAN", "starting_structure": "a measured one from the Crystallography Open Database"}, "ground_state": {"method": "r²SCAN", "program": "our DFT code", "energy_above_hull_meV_per_atom": 42, "magnetic_order": "none"}, "notes_on_the_results": {"notes": ["The remaining notes are on the crystal's structure and ground state.", "The crystal lies 42 meV per atom above another structure of this formula, a measured one (COD 1525454) in space group P2_1/c."]}, "run_times": {"this_property": ["Our DFT code, r²SCAN single point with density of states (12 atoms, 196 k-points, 2,025-point k-mesh for the density of states): 27 s on 16 vCPUs (AMD EPYC)."]}}